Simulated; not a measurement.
{"formula": "Na3Pu2ZrS6", "space_group": "C2/m", "property": "plasma frequency and Fermi velocity", "method": {"name": "r²SCAN", "program": "The DFT code and BoltzTraP2 26.3.1", "known_error": "In our tests on 28 metals, its plasma frequencies missed the measured ones by 13% in the median and were mostly too high, most of all in the magnets Fe and FeSn, at 1.7 and 2.6 times the measured."}, "notes": ["BoltzTraP2 interpolated the bands from 1720 irreducible k-points. The sums over the Fermi surface are at 300 K, without spin–orbit coupling. The plasma frequency is Drude's, unscreened. All electrons are taken to have one mean free path λ, which isn't calculated. Correlations that make electrons heavier are left out.", "In reality an actinide's 5f bands are much changed by spin–orbit coupling and by correlation, which are left out, so these figures are only a rough guide wherever those bands reach the Fermi level.", "These are the figures of the magnetic order that is given, and can change much with that order.", "The remaining notes are on the crystal's structure and ground state.", "A partly filled 5f shell has several states in r²SCAN, and a calculation can end in one that is up to 0.1 eV per atom above the lowest, with another gap and another ranking of the magnetic orders. In our tests, r²SCAN's volumes for metals with moments on plutonium ran from 6% too small to 10% too large.", "The ground state's moments on plutonium are the spins alone, without the orbital moments that spin–orbit coupling brings. The real moments on plutonium, and their order, may be quite different, and in many such metals they vanish.", "DFT can miss strong correlation in the 5f bands of plutonium, so the real states at the Fermi level may be quite different.", "r²SCAN can give a metal moments that are too large, or that the real one lacks, and can choose the wrong order."], "caution": "The crystal's structure or ground state is in some doubt; see the notes after the results.", "structure": {"cell": {"a": 6.836, "b": 12.004, "c": 7.006, "beta": 109.35}, "sites": [["Na", "2a", 0, 0, 0], ["Na", "4g", 0, 0.3324, 0], ["Pu", "4h", 0, 0.1661, 0.5], ["Zr", "2d", 0, 0.5, 0.5], ["S", "4i", 0.2605, 0, 0.7274], ["S", "8j", 0.2322, 0.3439, 0.7286]], "relaxed_in": "r²SCAN", "starting_structure": "a calculated one from the Alexandria database"}, "values": {"plasma_frequency_eV": 0.71, "rms_fermi_velocity_1e5_m_per_s": 1.19, "resistivity_times_mean_free_path_1e-16_ohm_m2": 133, "lowest_plasma_frequency_eV": 0.42, "highest_plasma_frequency_eV": 0.88, "resistivity_times_mean_free_path_along_best_axis_1e-16_ohm_m2": 81.3, "resistivity_times_mean_free_path_along_worst_axis_1e-16_ohm_m2": 337, "spin_polarisation_of_current_percent": 100}, "ground_state": {"method": "r²SCAN", "program": "dft", "energy_above_hull_meV_per_atom": 13, "magnetic_order": "ferromagnetic", "kind_of_order_is_decided_in_this_method": false}, "notes_on_the_results": {"notes": ["The plasma frequency is 0.88 eV along a, 0.76 along b and 0.42 normal to the ab plane, with a root mean square of 0.71.", "The resistivity times λ is 81.3 × 10⁻¹⁶ Ω m² along a, 139 along b and 337 normal to the ab plane, with a harmonic mean of 133.", "The mean plasma frequency is 0.71 eV for the majority spin and 0.00 eV for the minority spin, which add in squares. In these sums the two spins have 0.31 and 0.00 states per eV and atom. With one relaxation time, the current's spin polarisation is 100%, in favour of the majority spin.", "The remaining notes are on the crystal's structure and ground state.", "The magnetic order is undecided, since the lowest states are too close to rank with confidence."]}, "run_times": {"this_property": ["r²SCAN single point with band energies, 10 runs (12 atoms, 384 k-points, spin-polarised): from 1.7 min (bands at 574 k-points) to 3.1 min (bands at 251 k-points) on 16 vCPUs, summing to 24 min.", "BoltzTraP2, band interpolation and Boltzmann transport, 4 runs (12 atoms, 9 bands): from 4 s (597 irreducible k-points) to 12 s (1,720 irreducible k-points) on 4 vCPUs, summing to 26 s.", "Together these used 6.5 vCPU-hours."]}}